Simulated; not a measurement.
{"title": "H₂O breaking the Si–O back bond of (*O)₃Si(OCH₃), on α-cristobalite SiO₂(101) with 4.9 single silanols per nm²", "sort": "cleavage of a back bond", "process": "chemical etching, by neutral molecules or atoms in a vacuum, with no ions, light or solvent", "equation": "(*O)₃Si(OCH₃) + H₂O(g) → (*O)₂Si(OCH₃)(OH) + *OH", "notation": "A star marks an atom that is bound to the rest of the solid, a dot a dangling bond, and (g) one molecule or atom in the gas.", "surface": "α-cristobalite SiO₂(101) with 4.9 single silanols per nm². On the reacting Si atom, OCH₃ took the place of OH.", "molecules": ["H₂O, water"], "series": [{"series": "A molecule breaks one of a surface atom's bonds (the proton's relay: none; the surface: α-cristobalite SiO₂(101) with 4.9 single silanols per nm²; the site: 1; the bond: to *O (a back bond); the atom's end groups: (OCH₃); the atom's bonds to the solid: 3)", "what_changes": "the etchant", "here": "H₂O"}, {"series": "A molecule breaks one of a surface atom's bonds (the etchant: H₂O; the proton's relay: none; the surface: α-cristobalite SiO₂(101) with 4.9 single silanols per nm²; the site: 1; the bond: to *O (a back bond); the atom's bonds to the solid: 3)", "what_changes": "the atom's end groups", "here": "(OCH₃)"}, {"series": "A molecule breaks one of a surface atom's bonds (the etchant: H₂O; the proton's relay: none; the atom's end groups: (OCH₃); the atom's bonds to the solid: 3; the kind of bond: one to the solid)", "what_changes": "the surface and its site", "here": "α-cristobalite SiO₂(101) with 4.9 single silanols per nm²; site 1; (*O)₃Si(OCH₃); bond to *O (a back bond)"}], "method": {"slab": "The slab was cut from the bulk crystal, with two sheets of tetrahedra. Its lowest layers are held at the bulk's places, and their cut bonds are capped with H. Its top was annealed with the learned potential PET-MAD-S 1.6, and r²SCAN+rVV10 then chose among several forms. For this record DFT relaxed all but the 40 held atoms of the slab's 115 (Si₃₂CH₁₈O₆₄), in a periodic cell of 12.86 by 12.86 Å at 99° (1.63 nm²) that is 25 Å high. The cell's sides and the held atoms' places were set beforehand, with our DFT code, another plane-wave PAW code.", "dft": "Plane-wave PAW DFT in VASP 6.6.1, with a cutoff of 500 eV, the Γ point alone, Gaussian smearing of 0.01 eV and a dipole correction. Each gas is one molecule in a box, at the same cutoff. The PAW datasets are VASP's C_GW_new, H_GW, O_GW_new and Si, whose projectors are applied in real space on slabs. Structures were converged on r²SCAN+rVV10's own forces, to 0.03 eV/Å unless a doubt says otherwise, by our optimiser, in which a learned potential only chooses the next point. Each energy is then a single point from a fresh start, with its total moment held at a whole number. Where a closed shell on a slab had orbitals that polarise easily, or a narrow gap, a start with opposed moments was tried too, and a triplet if that won, if the gap was narrow or, in r²SCAN+rVV10, if one atom had filled and empty levels close together. A molecule with a small gap was tried at other total moments. Other methods began from r²SCAN+rVV10's moments, and on a slab kept an open shell's total. The lowest state is given, and that search can miss a lower one. The values in HSE06-D3(BJ), rev-vdW-DF2 and RPBE are such single points on r²SCAN+rVV10's structures, and not those methods' own minima or saddles. RPBE has no dispersion term, so can put a state that dispersion binds, as it does a large adsorbed molecule, far too high. Short launches in RPBE start each run, seed its spins, and print the charges of r²SCAN+rVV10's orbitals, which they then hold still. Their energies and forces, of which VASP can warn, aren't used. HSE06's exact exchange is on VASP's coarser grid (PRECFOCK = Fast), which by an estimate puts about 1% of such cases off by 0.02 to 0.05 eV, or over 10% of a small value.", "search": "Paths were searched with the potential PET-MAD (PET-MAD-S 1.6, learned from r²SCAN without spin), with D3(BJ) added. From 3 choices of reacting atoms it relaxed 179 poses with the bonds half made, tried to climb from 26 of them to saddles, and drove the bonds from 16 other starts, and found 42 paths, repeats included. 8 of the lowest paths were then tried in DFT. The record gives one that runs downhill from the gas if there is one, and otherwise the lowest, preferring those without side reactions. Each saddle has a negative curvature in DFT, and was followed down on both sides. A lower path, or another reaction altogether, may exist. Any barrier between the gas and the path's start wasn't searched for in DFT. Beside those counts, a second search from 40 new starts, with another learned potential, offered DFT two further paths. The lowest product was also sought by a second search, from new starts.", "clusters": "A value “on a cluster” is the slab's in HSE06-D3(BJ), plus the named method's less HSE06-D3(BJ)'s on H8O5Si2, which is cut from each structure around the reacting atoms, with H on its 6 cut bonds. A gas is its own cluster. Those runs are PySCF's, all-electron and scalar-relativistic (X2C), with density fitting and no counterpoise correction. The functionals are in x2c-TZVPPall with added diffuse functions, and the VV10 and rVV10 terms are evaluated on densities that were converged without them. CCSD(T) is on restricted Hartree–Fock orbitals in x2c-TZVPPall, with a frozen core, and without the empty natural orbitals that MP2 and HSE06 hardly fill. MP2 adds those orbitals and the step to x2c-QZVPPall with diffuse functions, without extrapolating. Whatever the cluster leaves out, such as most of a molecule's binding by dispersion, stays the hybrid's. As a test of the cut, the change from r²SCAN+rVV10 to HSE06-D3(BJ) in the barrier differs by 0.01 eV between cluster and slab, or 0% of that value. In six steps of deposition, ωB97M-V's values on a cluster lay a mean 0.07 eV (6%) from its values on the whole slab in our DFT code, mostly binding more, and 0.19 eV (25%) for one adsorption.", "zero_point_terms": "They are harmonic, from the vibrations of 9 atoms at and around the reacting bonds, with all the others held. DFT's are from central differences of 0.03 Å, which soften the turning of an X–H, so that a free H₂'s or HF's reads up to about 200i cm⁻¹. "}, "known_errors": ["Where 17 saddles from the same search were set against experiments, mostly for small molecules on silicon and metals, r²SCAN+rVV10's energy from the gas was off by 0.38 eV on average (70% of their mean size), and too low in 16. Against seven measured activation energies of eliminations from silanes, halodisilanes and germanes in the gas, r²SCAN+rVV10 with zero-point terms was off by 0.18 eV on average (8%), and missed our mark on the changes between like reactions (0.28 eV off, or about 100% of their mean size). On those molecules ωB97M-V (7%) and CCSD(T) (5%) met our marks. The highest step of one atom's removal didn't predict the measured activation energies of eight whole etches of Si and SiO₂, and missed our mark. Three of those, all by halogens or their atoms, had a stage for which no path to a stable product was found, and the other five were off by 0.8 eV on average (about 80%). These checks, and any counts of repeated searches, are from calculations in our DFT code, another code. The quickest 26 of 28 steps that were searched afresh in both codes had the same sort of outcome, though in one a search found only a part of the path. Their r²SCAN+rVV10 barriers and other energies differed by a mean 0.018 eV (under 2%), and by at most 0.05 eV but for two reaction energies (0.13 and 0.28 eV), whose searches probably found different products. The other 2 weren't compared.", "In a random 44 steps with a whole barrier, a harder search from another seed moved that by a mean 0.04 eV (3%), and lowered no highest saddle by over 0.05 eV, but in two it found only a barrier 0.3 or 0.5 eV (5 or 48%) higher. Of eight with a partial or stray path, it lowered one by 1.05 eV (75% of those barriers' mean). Of 11 with no barrier, it gave a saddle in one. ", "Energies are electronic ones, extrapolated to no smearing, with no zero-point, thermal or entropy terms and no spin–orbit coupling. They hold for this slab and coverage, and the slab's size wasn't varied for this case."], "reacting_bonds": {"mechanism_searched": "The reacting Si atom gains OH, and the O atom from which it parts gains H.", "site_and_mechanism": "directly", "bonds_to_form": ["Si81–O116", "O85–H117"], "bonds_to_break": ["O116–H117", "Si81–O85"]}, "outcome": "One saddle was found on the path.", "values": [{"quantity": "barrier", "definition": "The energy of the saddle less that of the adsorbed complex. The path itself starts 0.39 eV above the latter, and no barrier between those two was calculated.", "eV": {"r²SCAN+rVV10": 1.81, "CCSD(T) on a cluster": 1.98, "HSE06-D3(BJ)": 1.89, "rev-vdW-DF2": 1.75, "RPBE": 1.93, "ωB97M-V on a cluster": 1.88}, "agreement": "The slab's 3 methods with dispersion span 0.14 eV, or 8% of r²SCAN+rVV10's value.", "zero_point_term_to_add_eV": {"r²SCAN+rVV10": -0.09}}, {"quantity": "saddle's energy from the gas", "definition": "The energy of the saddle less that of the reactants apart. It's negative where the saddle lies below the gas's level.", "eV": {"r²SCAN+rVV10": 1.08, "CCSD(T) on a cluster": 1.32, "HSE06-D3(BJ)": 1.19, "rev-vdW-DF2": 1.08, "RPBE": 1.57, "ωB97M-V on a cluster": 1.22}, "agreement": "The slab's 3 methods with dispersion agree on the sign, and span 0.11 eV, or 10% of r²SCAN+rVV10's value. RPBE, without dispersion, has the same sign as r²SCAN+rVV10.", "zero_point_term_to_add_eV": {"r²SCAN+rVV10": 0.03}}, {"quantity": "reverse barrier", "definition": "The energy of the saddle less that of the path's end.", "eV": {"r²SCAN+rVV10": 0.54, "CCSD(T) on a cluster": 0.61, "HSE06-D3(BJ)": 0.54, "rev-vdW-DF2": 0.4, "RPBE": 0.31, "ωB97M-V on a cluster": 0.56}, "agreement": "The slab's 3 methods with dispersion span 0.14 eV, or 26% of r²SCAN+rVV10's value.", "zero_point_term_to_add_eV": {"r²SCAN+rVV10": -0.09}}, {"quantity": "adsorption energy", "definition": "The energy of the adsorbed complex less that of the reactants apart. It's negative where the gas binds, before it reacts. Only places near the reacting sites were searched.", "eV": {"r²SCAN+rVV10": -0.73, "CCSD(T) on a cluster": -0.67, "HSE06-D3(BJ)": -0.69, "rev-vdW-DF2": -0.67, "RPBE": -0.35, "ωB97M-V on a cluster": -0.67}, "agreement": "The slab's 3 methods with dispersion agree on the sign, and span 0.06 eV, or 8% of r²SCAN+rVV10's value. RPBE, without dispersion, has the same sign as r²SCAN+rVV10.", "zero_point_term_to_add_eV": {"r²SCAN+rVV10": 0.12}}, {"quantity": "reaction energy", "definition": "The energy of the path's end less that of the reactants apart. It's negative where the step releases energy. The product is the minimum in which this path ends, and may not be the lowest.", "eV": {"r²SCAN+rVV10": 0.55, "CCSD(T) on a cluster": 0.71, "HSE06-D3(BJ)": 0.66, "rev-vdW-DF2": 0.68, "RPBE": 1.26, "ωB97M-V on a cluster": 0.66}, "agreement": "The slab's 3 methods with dispersion agree on the sign, and span 0.13 eV, or 24% of r²SCAN+rVV10's value. RPBE, without dispersion, has the same sign as r²SCAN+rVV10.", "zero_point_term_to_add_eV": {"r²SCAN+rVV10": 0.11}}, {"quantity": "reaction energy to the lowest product found", "definition": "The same equation's energy, to the lowest product of a separate search over sites and conformers, which a learned potential proposed and DFT relaxed. No path to that product was calculated. This case's series take this value. Its route or site: directly. In it O57 is bonded to H117 and Si53; Si81 is bonded to O78, O111, O85 and O116; O116 is bonded to H118 and Si81; H117 is bonded to O57.", "eV": {"r²SCAN+rVV10": -0.17, "HSE06-D3(BJ)": -0.08, "rev-vdW-DF2": -0.09, "RPBE": 0.25}, "agreement": "The slab's 3 methods with dispersion agree on the sign, and span 0.09 eV, or 53% of r²SCAN+rVV10's value. RPBE, without dispersion, has the opposite sign to r²SCAN+rVV10."}], "rate_constants": {"about": "log₁₀ of rates in s⁻¹ over one saddle at one site, by harmonic transition-state theory. Each takes its method's energies, and r²SCAN+rVV10's quantum vibrations of the atoms that the zero-point terms cover, with those under 50 cm⁻¹ raised to that. The spread is that of the methods with dispersion. It isn't the whole error, since tunnelling, other paths, anharmonic motion and the other atoms' entropy are left out. None is given where a barrier is too low for the theory, or from a molecule that the method binds by under 3kT. They haven't been checked against measurements, and aren't rates of growth or etching.", "tables": [{"of": "From the gas over the saddle. It's for a free site and an ideal gas at 1 Torr, and holds while adsorbed molecules mostly desorb again. None is given where they would mostly fill the site.", "rates": [{"celsius": 25, "log10_per_second": {"r²SCAN+rVV10": null, "CCSD(T) on a cluster": -20.6, "HSE06-D3(BJ)": -18.5, "rev-vdW-DF2": -16.5, "RPBE": -24.9, "ωB97M-V on a cluster": -18.8}}, {"celsius": 250, "log10_per_second": {"r²SCAN+rVV10": -8.8, "CCSD(T) on a cluster": -11.0, "HSE06-D3(BJ)": -9.8, "rev-vdW-DF2": -8.7, "RPBE": -13.5, "ωB97M-V on a cluster": -10.0}, "spread_in_decades": 2.3}, {"celsius": 600, "log10_per_second": {"r²SCAN+rVV10": -4.5, "CCSD(T) on a cluster": -5.8, "HSE06-D3(BJ)": -5.1, "rev-vdW-DF2": -4.4, "RPBE": -7.3, "ωB97M-V on a cluster": -5.2}, "spread_in_decades": 1.4}]}, {"of": "From the adsorbed complex over the saddle. The molecule can desorb instead, so this doesn't rank gases by how readily they react.", "rates": [{"celsius": 25, "log10_per_second": {"r²SCAN+rVV10": -16.9, "CCSD(T) on a cluster": -19.8, "HSE06-D3(BJ)": -18.1, "rev-vdW-DF2": -15.8, "RPBE": -18.8, "ωB97M-V on a cluster": -18.1}, "spread_in_decades": 4.0}, {"celsius": 250, "log10_per_second": {"r²SCAN+rVV10": -4.4, "CCSD(T) on a cluster": -6.0, "HSE06-D3(BJ)": -5.1, "rev-vdW-DF2": -3.7, "RPBE": -5.5, "ωB97M-V on a cluster": -5.1}, "spread_in_decades": 2.3}, {"celsius": 600, "log10_per_second": {"r²SCAN+rVV10": 2.3, "CCSD(T) on a cluster": 1.3, "HSE06-D3(BJ)": 1.9, "rev-vdW-DF2": 2.7, "RPBE": 1.6, "ωB97M-V on a cluster": 1.9}, "spread_in_decades": 1.4}]}, {"of": "Backwards from the path's end over the saddle.", "rates": [{"celsius": 25, "log10_per_second": {"r²SCAN+rVV10": 4.9, "CCSD(T) on a cluster": 3.7, "HSE06-D3(BJ)": 4.9, "rev-vdW-DF2": 7.3, "RPBE": 8.8, "ωB97M-V on a cluster": 4.6}, "spread_in_decades": 3.6}, {"celsius": 250, "log10_per_second": {"r²SCAN+rVV10": 8.3, "CCSD(T) on a cluster": 7.6, "HSE06-D3(BJ)": 8.3, "rev-vdW-DF2": 9.6, "RPBE": 10.5, "ωB97M-V on a cluster": 8.1}, "spread_in_decades": 2.0}, {"celsius": 600, "log10_per_second": {"r²SCAN+rVV10": 10.1, "CCSD(T) on a cluster": 9.7, "HSE06-D3(BJ)": 10.1, "rev-vdW-DF2": 10.9, "RPBE": 11.4, "ωB97M-V on a cluster": 10.0}, "spread_in_decades": 1.2}]}]}, "states": {"about": "All of these are r²SCAN+rVV10's, unless a key names another method. An atom's number is its place in the cell, and a bonded neighbour is any atom within about 1.3 times the sum of the covalent radii, which at a saddle can be a mere contact. Energies count from the surface before the step, with any arriving gas far away. An imaginary wavenumber is from DFT's curvature along a direction that the optimiser's model gave, so its size is roughly a lower limit. Stiff vibrations are the harmonic ones above 1300 cm⁻¹, of the atoms around the reacting bonds alone. A slab's gap and edges are those of the whole thin slab at its k-points, surface states and underside included, so they aren't the material's own. Where a molecule has no bound empty level, its LUMO is a state of its box. The dipole is the whole cell's, and is positive where its positive end is on top. Bader's charges are from VASP's smooth valence density, in basins that critic2 found, and in tests lay up to 0.23 e from those of our DFT code (about 6% of Si's, and 10% of H's). ", "in_order": [{"state": "the surface before the step", "is": "a minimum", "lengths_Å": {"Si81–O85": 1.62}, "bonded_neighbours_Å": {"Si81": "O78 1.62, O85 1.62, O111 1.62, O57 1.62", "O85": "Si81 1.62, Si61 1.62"}, "bader_charges_e": {"Si81": 3.24, "O85": -1.62}, "gap_eV": {"r²SCAN+rVV10": 6.26, "HSE06-D3(BJ)": 7.31}, "band_edges_from_the_vacuum_eV": {"r²SCAN+rVV10": {"highest_filled": -7.68, "lowest_empty": -1.42}, "HSE06-D3(BJ)": {"highest_filled": -8.57, "lowest_empty": -1.26}}, "dipole_e_Å": 0.04, "angles_deg": {"Si81–O85–Si61": 141}}, {"state": "the arriving gas", "is": "a molecule of H₂O", "lengths_Å": {"O116–H117": 0.96}, "stiff_vibrations_per_cm": [1629, 3778, 3882], "bonded_neighbours_Å": {"O116": "H117 0.96, H118 0.96", "H117": "O116 0.96"}, "bader_charges_e": {"O116": -1.25, "H117": 0.62}, "homo_lumo_gap_eV": {"r²SCAN+rVV10": 7.19, "HSE06-D3(BJ)": 7.95}}, {"state": "the adsorbed complex", "is": "a minimum off the path, the lowest that was found with the gas whole, which may lie at another site", "energy_eV": -0.73, "lengths_Å": {"O116–H117": 0.98, "O116–H102": 1.66, "H117–O111": 1.75}, "stiff_vibrations_per_cm": [1655, 3482, 3754], "bonded_neighbours_Å": {"H102": "O98 1.00", "O111": "C112 1.44, Si81 1.63", "O116": "H118 0.97, H117 0.98", "H117": "O116 0.98"}, "bader_charges_e": {"H102": 0.68, "O111": -1.39, "O116": -1.3, "H117": 0.67, "sum over the atoms from the gas": 0.02}, "gap_eV": {"r²SCAN+rVV10": 6.33, "HSE06-D3(BJ)": 7.47}, "dipole_e_Å": -0.06}, {"state": "the path's start", "is": "a minimum", "energy_eV": -0.34, "lengths_Å": {"Si81–O116": 3.8, "O85–H117": 3.62, "O116–H117": 0.97, "Si81–O85": 1.61}}, {"state": "the saddle", "is": "a saddle", "energy_eV": 1.08, "lengths_Å": {"Si81–O116": 1.81, "O85–H117": 1.06, "O116–H117": 1.42, "Si81–O85": 1.86}, "angles_deg": {"H117–O116–Si81": 77, "O85–Si81–O116": 74, "O116–H117–O85": 125, "Si81–O85–H117": 83}, "imaginary_wavenumber_per_cm": 327, "stiff_vibrations_per_cm": [2381, 3801], "bonded_neighbours_Å": {"Si81": "O78 1.64, O111 1.67, O57 1.68, O116 1.81, O85 1.86", "O85": "H117 1.06, Si61 1.66, Si81 1.86", "O116": "H118 0.96, Si81 1.81", "H117": "O85 1.06"}, "bader_charges_e": {"Si81": 3.24, "O85": -1.55, "O116": -1.37, "H117": 0.68, "sum over the atoms from the gas": -0.07}, "gap_eV": {"r²SCAN+rVV10": 6.14, "HSE06-D3(BJ)": 7.1}, "dipole_e_Å": 0.12}, {"state": "the path's end", "is": "a minimum", "energy_eV": 0.55, "lengths_Å": {"Si81–O116": 1.61, "O85–H117": 0.97, "O116–H117": 2.7, "Si81–O85": 3.03}, "stiff_vibrations_per_cm": [3610, 3688], "bonded_neighbours_Å": {"Si81": "O116 1.61, O57 1.63, O78 1.63, O111 1.64", "O85": "H117 0.97, Si61 1.62", "O116": "H118 0.97, Si81 1.61", "H117": "O85 0.97"}, "bader_charges_e": {"Si81": 3.22, "O85": -1.48, "O116": -1.5, "H117": 0.68, "sum over the atoms from the gas": -0.11}, "gap_eV": {"r²SCAN+rVV10": 6.28, "HSE06-D3(BJ)": 7.27}, "dipole_e_Å": 0.13}]}, "structures": {"about": "Positions in Å of the reacting groups and the atoms that hold them, with the vacuum along +z. The minima and saddles are r²SCAN+rVV10's. The slab is periodic in its plane, so two bonded atoms may be printed a cell apart.", "the path's start": "O57 5.25 11.09 11.61; Si61 7.40 14.02 11.87; O78 3.77 13.08 12.43; Si81 5.10 12.22 12.77; O85 6.38 13.21 12.82; O111 4.95 11.39 14.15; O116 4.74 15.29 14.96; H117 5.40 16.00 14.91; H118 4.00 15.63 14.43", "the saddle": "O57 5.37 11.27 11.69; Si61 7.47 14.03 11.81; O78 3.67 12.99 12.46; Si81 4.96 12.16 13.05; O85 6.50 13.19 12.86; O111 4.72 10.80 13.98; O116 5.04 13.21 14.52; H117 6.17 13.62 13.77; H118 4.34 13.88 14.53", "the path's end": "O57 5.34 10.90 11.91; Si61 7.78 14.01 11.69; O78 3.70 12.77 12.53; Si81 4.63 11.60 13.19; O85 7.30 12.97 12.84; O111 3.81 10.39 13.94; O116 5.48 12.21 14.42; H117 7.59 12.05 12.74; H118 6.19 12.81 14.15"}, "run_times": ["relaxations with the learned potential PET-MAD and D3(BJ) (115 atoms): 118 s on 8 vCPUs (Intel Xeon).", "search for the lowest product with the learned potential PET-MAD and D3(BJ) (118 atoms): 791 s on 16 vCPUs (AMD EPYC).", "search for the step's paths with the learned potential PET-MAD and D3(BJ) (118 atoms): 3,096 s on 16 vCPUs (AMD EPYC).", "starts for a second search with the learned potential PET-MAD and D3(BJ) (118 atoms): 483 s on 8 vCPUs (AMD EPYC).", "searches for saddles and their ends with a learned potential, and not DFT (118 atoms): 73 s on one shared H100.", "single points on a second search's paths with the learned potential PET-MAD and D3(BJ) (118 atoms): 126 s on 4 vCPUs (AMD EPYC).", "first guesses at the step's saddles with the learned potential PET-MAD and D3(BJ) (118 atoms): 378 s on 16 vCPUs (AMD EPYC).", "relaxations with a learned potential, and not DFT (118 atoms): 64 s on one shared H100.", "checks of the proposed structures with the learned potential PET-MAD and D3(BJ) (118 atoms): 31 s on 8 vCPUs (AMD EPYC).", "single points of a molecule or a capped cluster in HSE06-D3(BJ), ωB97M-V, r²SCAN+rVV10, in a triple-zeta basis, in PySCF, 5 runs (3 to 15 atoms): 12 to 90 s each on 8 vCPUs (AMD EPYC, Intel Xeon).", "CCSD(T) of a molecule or a capped cluster in a triple-zeta basis, with MP2 in a quadruple-zeta one, in PySCF, 2 runs (3 to 12 atoms): 6 to 100 s each on 8 vCPUs (AMD EPYC).", "CCSD(T) of a molecule or a capped cluster in a triple-zeta basis, with MP2 in a quadruple-zeta one, in PySCF, 3 runs (15 atoms): 198 to 207 s each on 16 vCPUs (AMD EPYC)."]}